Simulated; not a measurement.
{"formula": "Y4Mg3Rh", "space_group": "P4/mmm", "property": "plasma frequency and Fermi velocity", "method": {"name": "r²SCAN", "program": "The DFT code and BoltzTraP2 26.3.1", "known_error": "In our tests on 28 metals, its plasma frequencies missed the measured ones by 13% in the median and were mostly too high, most of all in the magnets Fe and FeSn, at 1.7 and 2.6 times the measured."}, "notes": ["BoltzTraP2 interpolated the bands from 912 irreducible k-points. The sums over the Fermi surface are at 300 K, without spin–orbit coupling. The plasma frequency is Drude's, unscreened. All electrons are taken to have one mean free path λ, which isn't calculated. Correlations that make electrons heavier are left out.", "These are the figures of the magnetic order that is given, and can change much with that order."], "caution": "The crystal's structure or ground state is in some doubt; see the notes after the results.", "structure": {"cell": {"a": 3.617, "c": 15.599}, "sites": [["Y", "2g", 0, 0, 0.131], ["Y", "2g", 0, 0, 0.3981], ["Mg", "1c", 0.5, 0.5, 0], ["Mg", "2h", 0.5, 0.5, 0.2612], ["Rh", "1d", 0.5, 0.5, 0.5]], "relaxed_in": "r²SCAN", "starting_structure": "a calculated one from the Alexandria database"}, "values": {"plasma_frequency_eV": 3.34, "rms_fermi_velocity_1e5_m_per_s": 3.68, "resistivity_times_mean_free_path_1e-16_ohm_m2": 17.5, "lowest_plasma_frequency_eV": 2.79, "highest_plasma_frequency_eV": 3.59, "resistivity_times_mean_free_path_along_best_axis_1e-16_ohm_m2": 15.6, "resistivity_times_mean_free_path_along_worst_axis_1e-16_ohm_m2": 23.2}, "ground_state": {"method": "r²SCAN", "program": "dft", "energy_above_hull_meV_per_atom": 34, "magnetic_order": "antiferromagnetic", "kind_of_order_is_decided_in_this_method": false}, "notes_on_the_results": {"notes": ["The plasma frequency is 3.59 eV in the ab plane and 2.79 along c, with a root mean square of 3.34. On their own k-mesh, these sums have 0.81 states per eV and atom at the Fermi level.", "The resistivity times λ is 15.6 × 10⁻¹⁶ Ω m² in the ab plane and 23.2 along c, with a harmonic mean of 17.5.", "The remaining notes are on the crystal's structure and ground state.", "The magnetic order is undecided, since the lowest states are too close to rank with confidence. DFT often gives a metal weak moments that the real one lacks, so this one's may not be real."]}, "run_times": {"this_property": ["r²SCAN single point with band energies, 8 runs (16 atoms, 242 k-points, spin-polarised): from 28 s (bands at 30 k-points) to 1.7 min (bands at 320 k-points) on 16 vCPUs (AMD EPYC), summing to 8.9 min.", "BoltzTraP2, band interpolation and Boltzmann transport, 4 runs (16 atoms, 32 bands): from 5 s (30 irreducible k-points) to 17 s (912 irreducible k-points) on 4 vCPUs (AMD EPYC), summing to 38 s.", "Together these used 2.4 vCPU-hours."]}}